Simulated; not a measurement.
{"what": "The least recoil energy that knocks SiBr₃ off a surface, as in sputtering and in the ion step of plasma atomic layer etching", "surface": "bare Si(100), with buckled dimers (p(2×2)), then modified (added Br: 16 in the cell, or 13.5 per nm²)", "kick": "It's given to the group SiBr₃, led by its Si, along the outward normal. All its atoms get the same velocity, whereas a real collision usually hits one. Of a recoil of the Si alone, only 10% would be the motion of the group as a whole, so its threshold could be quite different.", "series": "Other records change the material, its ending, the modifier, its coverage, the kicked atoms or the angle.", "method": "Born–Oppenheimer molecular dynamics in plane-wave PAW DFT, with r²SCAN in VASP, a cutoff of 400 eV and no dipole correction. It has a shifted 2×2 mesh, Gaussian smearing of 0.08 eV, whose free energy it follows, and the PAW files Br, H and Si.", "search": "The kicked atoms are given one common velocity, and the rest start still, at 0 K. Velocity Verlet moves them on VASP's forces, with no thermostat and a time step that keeps each move under about 0.1 Å. As bonds stretch, the electrons are solved again from spin-polarised starts, and a lower state is taken. A trial near the threshold then goes back to about where that state became the lower. The energy that it still gains is added to the outward motion of the kicked atoms and their ligands. A trial ends once the leading atom has turned back, or has come clear, with whatever it carries, by 2.5 Å more than the covalent radii's sum and at least 4 Å, or by 0.8 Å less once it's over the whole slab and pulled by under 0.2 eV/Å. One that does neither in 1.6 ps or 700 steps, or that nears the slab's next image, counts as not leaving. One that is clear counts as leaving if it has energy to spare. That is its kinetic energy along the normal, less the binding that remains and the numerical drift of the total energy, of which a hot molecule, or one with atoms that weren't kicked, is charged only its rise's share. The binding comes from the slab and the fragment calculated apart, each neutral and as it stands. Kicks are tried until one that takes it off and one that doesn't lie within 6%. That assumes that a stronger kick never does less, which can fail where the atom runs into others or can take them with it. Where that seemed likely, a weaker kick was tried too.", "limits": "This is one site and one direction, and counts only the first flight. What leaves is taken to be neutral, and the electrons stay in their lowest state that was found. Their total spin is free to change, which a real flight may be too quick for, and would then cost more. There are no vibrations, which would spread the threshold, and no spin–orbit coupling, which would lower it for a heavy open-shell atom. It isn't the ion energy at which sputtering begins, since an ion passes on only part of its energy, and that has to be turned outwards.", "check_against_measurements": "Three thresholds in r²SCAN were checked against electron-beam damage. A threshold's largest part is the energy to free an atom, which was checked by 24 elements' cohesive energies, without zero-point or spin–orbit terms. In r²SCAN those are a mean of 0.36 eV (6%) off, and the differences between elements 0.51 eV (25%), of which 94% have the right sign. The three thresholds meet the marks that were set beforehand, but those differences miss theirs, of 20%, so a comparison between elemental solids is rough. Si's own cohesive energy is 4.67 eV, 0.2% over its sublimation enthalpy at 298 K (CODATA, 1989). Its bonds to other elements weren't checked.", "slab": "Br₁₆H₁₆Si₅₆, over 118 Å². The slab was cut from the bulk crystal, with 7 atomic layers and an H-capped back. The lowest 2 layers and their H are held. Of the surface before its modification: The p(2×2) buckling stands in for the real face's closely related c(4×2). The modified layer is the lowest, in r²SCAN+rVV10 in our DFT code, of those that learned potentials proposed after 15,684 trial structures. A plasma leaves a layer that is less ordered, and often thicker. Its lattice is r²SCAN+rVV10's, from our DFT code. Its free atoms were relaxed in r²SCAN in VASP, to a largest force of 0.04 eV/Å.", "threshold_in_r²SCAN": {"eV": 2.49, "between_eV": [2.418, 2.562], "found": "as the middle of those two kicks, to within 2.9%", "the_Si_leaves_just_above_it_as": "Si₂Br₅"}, "the_kicked_atoms": {"about": "In r²SCAN, before the kick. Bonds are judged by distance, up to 1.25 times the covalent radii's sum, but none is counted between a compound's cations, and only one for an H on a non-metal. Bader's charges scatter by about 0.1 e between like atoms, and divide a bond between the host's own atoms unreliably.", "kicked_mass_Da": 267.8, "depth_of_the_Si_under_the_highest_atom_Å": 2.04, "bonds_to_the_rest_Å": {"Si–Si": [2.4]}, "bonds_within_the_group_Å": {"Si–Br": [2.21, 2.21, 2.21]}, "Bader_charges_e": {"the_kicked_Si": 1.9, "the_whole_group": -0.02, "mean_of_the_atoms_that_hold_it": {"Si": 1.26}}, "the_slab's_gap_on_these_k_points_eV": 1.79}, "frozen_removal_energy": {"about": "The energy to take the kicked atoms far away with every atom frozen, theirs and the slab's, as single points on the r²SCAN structure. The slab and the free atoms are each neutral, and each the lowest that a few starting spins led to. The other methods start from r²SCAN's electronic states, and only rVV10 has long-range dispersion. Nothing relaxes, so it's more than a desorption energy.", "eV": {"r²SCAN": 2.46, "r²SCAN+rVV10": 2.9, "PBEsol": 2.54, "RPBE": 1.66, "HSE06": 2.3}, "the_methods": "agree that it costs energy", "spread_eV": 1.24, "spread_%_of_r²SCAN's": 50.5, "moments_in_r²SCAN_μB": {"free SiBr₃": 1, "the slab that is left": 1.0}}, "trials_in_r²SCAN": [{"kick_eV": 1.985, "outcome": "the Si turned back", "after_fs": 441, "steps_calculated": 113, "highest_rise_of_the_group's_centre_Å": 1.57, "drift_of_the_total_energy_%_of_the_kick": -0.8}, {"kick_eV": 2.283, "outcome": "the Si turned back", "after_fs": 493, "steps_calculated": 126, "highest_rise_of_the_group's_centre_Å": 1.82, "drift_of_the_total_energy_%_of_the_kick": -0.7}, {"kick_eV": 2.418, "outcome": "the Si turned back", "after_fs": 521, "steps_calculated": 133, "highest_rise_of_the_group's_centre_Å": 2.0, "drift_of_the_total_energy_%_of_the_kick": -0.5}, {"kick_eV": 2.562, "outcome": "Si₂Br₅ leaves", "after_fs": 858, "steps_calculated": 218, "highest_rise_of_the_group's_centre_Å": 3.83, "kinetic_energy_along_the_normal_eV": 0.19, "binding_that_remains_eV": 0.09, "spare_eV": 0.11, "gained_by_changes_of_spin_state_eV": 0.03, "drift_of_the_total_energy_%_of_the_kick": -2.1}, {"kick_eV": 3.308, "outcome": "Si₂Br₅ leaves", "after_fs": 676, "steps_calculated": 172, "highest_rise_of_the_group's_centre_Å": 4.95, "kinetic_energy_along_the_normal_eV": 0.8, "binding_that_remains_eV": 0.07, "spare_eV": 0.73, "gained_by_changes_of_spin_state_eV": 0.02, "drift_of_the_total_energy_%_of_the_kick": 0.5}, {"kick_eV": 3.74, "outcome": "Si₂Br₅ leaves", "after_fs": 385, "steps_calculated": 99, "highest_rise_of_the_group's_centre_Å": 3.32, "kinetic_energy_along_the_normal_eV": 0.79, "binding_that_remains_eV": 0.1, "spare_eV": 0.69, "gained_by_changes_of_spin_state_eV": 0.01, "drift_of_the_total_energy_%_of_the_kick": 0.3}], "the_slowest_flight_that_left": {"about": "In r²SCAN, after the kick of 2.562 eV. The rise, the kinetic energy and the pull are along the normal, for the centre of mass of the kicked atoms with any ligands that hung on them, less any that have broken away. Their moment is that within the PAW spheres, which hold only part of it.", "columns": ["fs", "rise_Å", "kinetic_energy_eV", "the_cell's_potential_energy_eV", "pull_back_eV_per_Å", "moment_μB"], "rows": [[39.58, 0.52, 2.09, 0.37, 1.31, 0.0], [83.3, 1.01, 1.4, 0.98, 1.65, 0.0], [146.89, 1.53, 0.55, 1.58, 1.58, 0.0], [337.68, 2.0, 0.07, 2.19, -0.21, 0.1], [476.79, 2.51, 0.24, 1.9, 0.73, 0.09], [596.03, 3.01, 0.28, 1.95, 0.77, 0.11], [739.12, 3.51, 0.13, 2.0, 0.65, 0.11]], "hardest_pull_eV_per_Å": 1.71, "at_a_rise_of_Å": 1.09, "as_Si₂Br₅_comes_clear": {"angle_from_the_normal_deg": 12, "kinetic_energy_of_its_sideways_motion_eV": 0.01, "kinetic_energy_of_its_rotation_and_vibration_eV": 0.37, "kinetic_energy_of_the_slab_eV": 0.19, "largest_move_of_an_atom_of_the_slab_Å": 0.54}}, "tests_of_the_method": {"The frozen removal energy in r²SCAN on a Γ-centred 3×3 mesh": {"eV": 2.46, "difference_eV": 0.0, "difference_%": 0.0}}, "structure": {"about": "In Å, with atoms counted from 0.", "cell": [[10.872, 0.0, 0.0], [0.0, 10.872, 0.0], [0.0, 0.0, 29.1]], "symbols": ["Si", "Si", "Si", "Si", "Si", "Si", "Si", "Si", "Si", "Si", "Si", "Si", "Si", "Si", "Si", "Si", "H", "H", "H", "H", "H", "H", "H", "H", "H", "H", "H", "H", "H", "H", "H", "H", "Si", "Si", "Si", "Si", "Si", "Si", "Si", "Si", "Si", "Si", "Si", "Si", "Si", "Si", "Si", "Si", "Si", "Si", "Si", "Si", "Si", "Si", "Si", "Si", "Si", "Si", "Si", "Si", "Si", "Si", "Si", "Si", "Si", "Si", "Si", "Si", "Si", "Si", "Si", "Br", "Br", "Br", "Br", "Br", "Br", "Br", "Br", "Br", "Br", "Br", "Br", "Br", "Si", "Br", "Br", "Br"], "positions": [[5.436, 5.436, 2.928], [8.154, 8.154, 2.928], [5.436, 0.0, 2.928], [8.154, 2.718, 2.928], [0.0, 5.436, 2.928], [2.718, 8.154, 2.928], [0.0, 0.0, 2.928], [2.718, 2.718, 2.928], [9.513, 6.795, 4.287], [1.359, 9.513, 4.287], [9.513, 1.359, 4.287], [1.359, 4.077, 4.287], [4.077, 6.795, 4.287], [6.795, 9.513, 4.287], [4.077, 1.359, 4.287], [6.795, 4.077, 4.287], [4.622, 4.638, 2.007], [6.25, 6.233, 2.007], [7.356, 7.339, 2.007], [8.951, 8.968, 2.007], [4.644, 10.056, 2.0], [6.227, 0.815, 2.0], [7.338, 1.927, 2.0], [8.969, 3.509, 2.0], [0.791, 6.251, 2.0], [10.08, 4.62, 2.0], [3.533, 8.945, 2.0], [1.903, 7.362, 2.0], [0.814, 0.798, 2.007], [10.057, 10.074, 2.007], [1.92, 1.904, 2.007], [3.515, 3.532, 2.007], [8.186, 5.413, 5.654], [0.021, 8.133, 5.665], [8.147, 0.007, 5.572], [10.867, 2.732, 5.691], [1.382, 6.77, 7.086], [4.029, 9.484, 7.12], [1.393, 1.332, 6.987], [4.019, 4.134, 6.873], [0.078, 5.444, 8.572], [2.708, 8.074, 8.572], [0.011, -0.049, 8.271], [2.757, 2.752, 8.265], [4.189, 6.636, 9.845], [6.862, 9.506, 9.599], [6.272, 3.575, 9.43], [2.932, 5.222, 11.309], [5.549, 8.182, 10.998], [-0.567, -2.149, 13.915], [3.544, 4.615, 13.615], [13.612, -0.031, 5.654], [5.424, 2.729, 5.616], [13.542, -5.388, 5.592], [16.293, -2.714, 5.691], [6.805, 1.348, 6.921], [9.541, 4.123, 7.12], [6.823, -4.11, 6.987], [9.486, -1.331, 6.903], [5.479, 0.018, 8.34], [8.136, 2.673, 8.338], [5.401, -5.475, 8.262], [8.202, -2.725, 8.27], [9.522, 1.294, 9.597], [12.388, 3.966, 9.845], [9.956, -3.509, 9.63], [11.663, -1.803, 9.633], [8.475, -0.318, 10.904], [10.843, 2.606, 10.997], [4.905, -7.612, 15.056], [10.131, -1.979, 11.472], [7.078, -7.222, 14.939], [7.024, 7.513, 12.543], [6.369, 4.289, 11.542], [7.358, 0.798, 12.473], [4.143, 6.572, 14.497], [1.432, 6.724, 12.066], [4.028, 9.384, 12.071], [1.591, 3.996, 14.492], [11.517, 1.123, 12.532], [1.456, -1.627, 14.663], [9.646, 4.126, 12.077], [-1.914, -0.809, 15.04], [4.289, -7.011, 17.097], [4.578, 1.881, 9.432], [4.543, 1.081, 14.936], [3.863, 1.788, 11.546], [-1.078, -4.174, 14.664]], "held_atoms": [0, 1, 2, 3, 4, 5, 6, 7, 8, 9, 10, 11, 12, 13, 14, 15, 16, 17, 18, 19, 20, 21, 22, 23, 24, 25, 26, 27, 28, 29, 30, 31], "kicked_atoms": [69, 71, 83, 85], "direction_of_the_kick": [0, 0, 1], "moves_of_over_0.2_Å_by_the_end_of_the_trial_at_2.562_eV": {"Si 47": [0.05, -0.05, -0.38], "Si 50": [0.16, -0.18, 2.94], "Si 69": [-0.74, 0.74, 3.8], "Br 71": [-0.76, 0.74, 4.14], "Br 72": [-0.27, 0.03, 0.19], "Br 75": [0.11, -0.13, 1.44], "Br 76": [0.33, -0.34, 0.27], "Br 78": [0.09, -0.07, 1.49], "Br 79": [-0.03, 0.28, 0.19], "Br 83": [-1.31, 1.32, 3.24], "Br 85": [-0.75, 0.77, 4.14]}}, "run_times": ["r²SCAN relaxation in VASP (88 atoms): 1,612 s on 32 vCPUs (Intel Xeon).", "single point in VASP (r²SCAN), 7 runs (81 to 88 atoms): 91 to 713 s each on 32 vCPUs (AMD EPYC, Intel Xeon).", "single points of a free atom or molecule in VASP, in several spin states (r²SCAN), 4 runs (4 to 7 atoms): 60 to 131 s each on 16 vCPUs (AMD EPYC, Intel Xeon).", "a leg of a r²SCAN trajectory in VASP, 12 runs (88 atoms): 1,889 to 4,640 s each on 32 vCPUs (AMD EPYC, Intel Xeon).", "single points in VASP (r²SCAN, r²SCAN+rVV10, PBEsol, RPBE), 2 runs (84 to 88 atoms): 211 to 269 s each on 32 vCPUs (AMD EPYC).", "single points of a free atom or molecule in VASP, in several spin states (r²SCAN, r²SCAN+rVV10, PBEsol, RPBE) (4 atoms): 98 s on 16 vCPUs (AMD EPYC).", "r²SCAN single point in VASP, with Bader's charges by critic2 (88 atoms): 154 s on 32 vCPUs (Intel Xeon).", "single points in VASP (r²SCAN, HSE06), 2 runs (84 to 88 atoms): 1,643 to 2,116 s each on 32 vCPUs (AMD EPYC).", "single points of a free atom or molecule in VASP, in several spin states (r²SCAN, HSE06) (4 atoms): 110 s on 16 vCPUs (AMD EPYC)."]}